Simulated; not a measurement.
{"formula": "TlHgSnBr5", "space_group": "C2/c", "property": "Mössbauer parameters", "of": {"nucleus": "119Sn"}, "method": {"name": "r²SCAN+rVV10", "program": "dft", "known_error": "In our tests its isomer shifts missed 27 measured ones by 0.12 mm/s on average, and its splittings were typically a quarter off, and too large for tin(II)."}, "notes": ["The parameters are for atoms at rest. Velocities are for the γ ray of 23.87 keV. The splitting has the sign of eQVzz, for the excited level's tabulated quadrupole moment Q of −132 mb (Stone, IAEA, INDC(NDS)-0833, 2021).", "The isomer shift is against CaSnO₃ or SnO₂, from the density at the nucleus by a straight line that is fitted to the measured shifts of 27 sites. How well it ranks similar crystals hasn't been tested.", "Spin–orbit coupling is left out, which can move the gradients at and beside Tl, Hg and Sn. In our tests it moved some heavy elements' by next to nothing, and Bi's in Bi₂Se₃ by over half.", "The remaining notes are on the crystal's structure and ground state.", "Without spin–orbit coupling, the gap in r²SCAN+rVV10 of a halide of Tl or Pb is typically about 10% too narrow."], "structure": {"cell": {"a": 9.4, "b": 12.574, "c": 10.301, "beta": 112.26}, "sites": [["Tl", "4e", 0, 0.3551, 0.25], ["Hg", "4e", 0, 0.6751, 0.25], ["Sn", "4a", 0, 0, 0], ["Br", "4e", 0, 0.1009, 0.25], ["Br", "8f", 0.1356, 0.212, 0.6144], ["Br", "8f", 0.1811, 0.4347, 0.9708]], "relaxed_in": "r²SCAN+rVV10", "starting_structure": "a calculated one from the Alexandria database"}, "values": {"sites": {"Sn": {"isomer_shift_mm_per_s": 4.21, "quadrupole_splitting_mm_per_s": 0.57, "Vzz_1e21_V_per_m2": -6.88, "asymmetry": 0.07, "Vzz_axis": "towards a neighbouring Br"}}}, "ground_state": {"method": "r²SCAN+rVV10", "program": "dft", "energy_above_hull_meV_per_atom": 85, "magnetic_order": "none"}, "notes_on_the_results": {"notes": ["By Löwdin's projections, Sn's valence shell holds 1.96 s and 1.44 p electrons, of which the p orbital along the axis of Vzz holds 0.52 electrons, and the two across it 0.46 each on average. These counts move charge from anions to cations, so they compare only between sites with like neighbours, and to about 0.03 electron. In our tests an imbalance of under 0.2 electron followed the gradient poorly. In a few test crystals an s electron was worth about +3.6 mm/s of shift, and a p electron −0.4."]}, "run_times": {"this_property": ["r²SCAN+rVV10 single point with electric field gradients (16 atoms, 84 k-points): 21 s on 16 vCPUs (Intel Xeon).", "r²SCAN+rVV10 single point (16 atoms, 84 k-points): 37 s on 16 vCPUs (Intel Xeon).", "Together these used 15 vCPU-minutes."]}}